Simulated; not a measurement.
{"what": "The passage of one S atom through graphene with a divacancy whose 4 rim atoms are replaced by O.", "series": ["Non-metal atoms through graphene with a divacancy whose 4 rim atoms are replaced by O (the atom changes)", "S atoms through openings in graphene (the opening changes)"], "method": "Plane-wave PAW DFT in VASP 6.6.1, with Gaussian smearing of 0.05 eV, and a correction of the energy for the cell's dipole. Structures, and every value that names no other method, are from r²SCAN+rVV10 on a shifted 2×2 k-mesh, at its own lattice constant. Structures, paths and vibrations are on quicker settings (450 eV, coarser grids and softer datasets), and the values under energies are single points at 500 eV. At each minimum and top the next lower total moment was tried too. So was the next higher, if the free guest and the empty sheet have that much, if moments were opposed, or if the gap for turning a spin was under 1.2 eV. Where a low-lying state had two or more unpaired electrons on separate atoms, one start with those opposed was tried as well. The values of HSE06+D3(BJ), rev-vdW-DF2, RPBE+D3(0) are single points at those structures, from r²SCAN+rVV10's lowest spin state and any of another total within 0.4 eV, and not their own minima or saddles. D3 is added by the library dftd3, with no three-body term. Each value under energies includes the change that r²SCAN+rVV10 gave on a shifted 4×4 k-mesh. The periodic cell is neutral, with one guest, and the sheet free-standing, with no substrate or field. Spin is collinear, with no spin–orbit coupling. Energies are static, with no zero-point or thermal terms, except where they say so.", "search": "The learned potential PET-MAD-S 1.6 proposed the structures: it dropped the atom on up to ten spots of each face (or of one, where they're alike) and put it at 16 random places in the sheet, all within 2.5 Å of the defect's middle, and relaxed 6 ways through, of which 2 had their minima relaxed in DFT. The minima and tops given here were then relaxed in r²SCAN+rVV10, with every atom free and the cell fixed, by our own optimiser. A hop's images were roughly relaxed across it, each with a spring to its proposed place, and its saddle was then converged with no spring. A saddle's order was tested only in the guest's own vibrations. The atom was also dropped into the widest channel in r²SCAN+rVV10 itself, and straight over the potential's best landing if that lay within the sheet and no other drop had reached it. The path is the lowest over all those hops, which may be joined through copies by symmetry. Hops that looked far lower than the highest weren't climbed. No path was tried on which the atom stays behind in place of one of the sheet's, or carries one away, so a lower route may exist.", "lab_check": "This kind missed its only measured barrier: r²SCAN+rVV10 gives 4.2 eV for H through flat graphene, four times the 1.0 eV that one lab infers for it (Sun et al., arXiv:1912.09220), perhaps of another process. H's binding to graphene is within 3% of a value inferred from its lifetime on graphite, and Si's bond in graphene's vacancy within 4% of its imaged length. Six of seven observed sites or moments are right. The exception is H on h-BN, which is seen on B in a thin film, and here rests unbonded. Nothing is checked for the chalcogenides, or for a barrier at a defect.", "known_errors": "The search can miss a lower path or minimum. Two random cases that were searched again, harder and from another seed, gave the same within 1 meV, which is too few to say how often. The cell's size is still untested for atoms. The other functionals are at the main one's lattice constant, so part of their spread is strain. In graphene and h-BN, RPBE gains about 0.8 eV for each Å by which the sheet's bonds lengthen in all, which can be most of a low barrier, and rev-vdW-DF2 a third of that. ", "definitions": "A minimum counts if the guest has pulled none of the sheet's atoms from its place and lies within 3.3 Å of the defect's axis, or else only where no other was found. A landing is the lowest such one that an atom dropped from that side relaxed into, which can lie within the sheet, or any lower one on the paths at over 0.5 Å from the middle on that side, if the way from there has the same top. A barrier is the path's top over that landing, so it leaves out the energy to get away again afterwards. The binding energy is the free atom's and the empty sheet's, less that of the deepest minimum that counts, which needn't lie on the path. A height is over the sheet's middle plane, as that lies about the atom. ", "doubts": ["Some of these results are doubtful; see the notes after them."], "empty_sheet": {"cell": "C66O4", "lattice_constant_A": 2.456, "faces_are_alike": true, "widest_straight_channel_radius_to_the_nuclei_A": 1.9, "buckling_A": 0.0, "cell_moment_muB": 0, "about": "It was relaxed from the lowest form that an earlier search, in our DFT code, had found from starts near the plain cut. One whose atoms have hopped to other sites could be lower.", "largest_move_as_the_opening_relaxed_A": 0.1}, "free_atom_moment_muB": {"r²SCAN+rVV10": 2.0, "HSE06+D3(BJ)": 2.0, "rev-vdW-DF2": 2.0, "RPBE+D3(0)": 2.0}, "energies": {"barrier_from_above_eV": {"r²SCAN+rVV10": 1.86, "HSE06+D3(BJ)": 1.92, "rev-vdW-DF2": 1.81, "RPBE+D3(0)": 1.94}, "binding_energy_eV": {"r²SCAN+rVV10": 1.93, "HSE06+D3(BJ)": 1.95, "rev-vdW-DF2": 2.08, "RPBE+D3(0)": 1.84}, "top_over_the_free_atom_eV": {"r²SCAN+rVV10": -0.07, "HSE06+D3(BJ)": -0.04, "rev-vdW-DF2": -0.28, "RPBE+D3(0)": 0.09}, "deepest_minimum_over_an_adatom_on_the_perfect_sheet_eV": {"r²SCAN+rVV10": -1.37, "HSE06+D3(BJ)": -1.42, "rev-vdW-DF2": -1.24, "RPBE+D3(0)": -1.24}, "top_over_an_adatom_on_the_perfect_sheet_eV": {"r²SCAN+rVV10": 0.5, "HSE06+D3(BJ)": 0.5, "rev-vdW-DF2": 0.56, "RPBE+D3(0)": 0.7}}, "agreement": {"barrier_from_above": "The 4 functionals span 0.13 eV (7% of r²SCAN+rVV10's value), and agree on the sign.", "binding_energy": "The 4 functionals span 0.24 eV (12% of r²SCAN+rVV10's value), and agree on the sign.", "top_over_the_free_atom": "The 4 functionals span 0.37 eV (529% of r²SCAN+rVV10's value), and differ in sign."}, "the_guest's_vibrations_per_cm": {"about": "Harmonic, and negative where imaginary. The sheet is held still, so the top's lowest, which is taken as the one along the path, can be real. Those under about 100, or 200 for H, are within the noise.", "at_the_landing_from_above": [202, 224, 395], "at_the_top": [143, 468, 528]}, "what_zero_point_energy_would_add_to_the_barrier_eV": 0.01, "rates": {"about": "Passages a second of an atom at the upper landing, by harmonic transition-state theory with no tunnelling: the prefactor times exp(−barrier/kT). The prefactor has only the guest's own vibrations and zero-point energy, with the sheet held still and soft or imaginary modes taken as at least 50 cm⁻¹, so it's rough, by a factor of ten or more. It leaves out getting away on the far side, and the atom's leaving, pairing or etching the sheet by easier ways.", "at_25_C": {"log10_of_the_prefactor_per_s": 12.2, "log10_of_the_rate_per_s": {"r²SCAN+rVV10": -19.2, "HSE06+D3(BJ)": -20.2, "rev-vdW-DF2": -18.4, "RPBE+D3(0)": -20.6}, "spread_in_decades": 2.2}, "at_400_C": {"log10_of_the_prefactor_per_s": 12.3, "log10_of_the_rate_per_s": {"r²SCAN+rVV10": -1.6, "HSE06+D3(BJ)": -2.1, "rev-vdW-DF2": -1.2, "RPBE+D3(0)": -2.2}, "spread_in_decades": 1.0}}, "landing_from_above": {"height_A": 1.93, "nearest_neighbours_A": {"C": [1.87, 1.87]}, "moment_in_the_guest's_paw_sphere_muB": 0.0, "guest_bader_charge_e": -0.11, "largest_move_of_a_sheet_atom_A": 0.37, "cell_moment_muB": 0}, "top_of_the_path": {"height_A": 0.22, "nearest_neighbours_A": {"O": [1.67], "C": [1.71]}, "moment_in_the_guest's_paw_sphere_muB": 0.0, "guest_bader_charge_e": 0.78, "largest_move_of_a_sheet_atom_A": 1.38, "sheet_bonds_opened": ["C–O from 1.38 to 2.46 Å"], "cell_moment_muB": 0, "energy_of_deforming_the_sheet_alone_eV": 4.07}, "path": {"about": "From above to below, in r²SCAN+rVV10 on the quicker settings and the coarser mesh. Energies count from the landing from above, and the images' include the smearing's entropy. Images are only roughly relaxed, on springs, and can lie a few per cent over a saddle. Of two humps in a hop that mirror each other only one was climbed.", "steps": [{"minimum_eV": 0.0, "height_A": 1.93, "nearest_neighbours_A": {"C": [1.87, 1.87]}}, {"hop": "not climbed, as it looked far lower than the highest"}, {"minimum_eV": 0.6, "height_A": 1.86, "nearest_neighbours_A": {"C": [1.69]}}, {"hop": "climbed", "top_eV": 1.8, "images_height_A": [1.86, 1.41, 1.1, 0.7, 0.22, -0.28, -0.73, -1.1, -1.39, -1.56], "images_eV": [0.6, 0.74, 1.55, 1.72, 1.8, 1.74, 1.64, 1.54, 1.5, 1.36], "images_cell_moment_muB": [0.0, 0.0, 0.0, 0.0, 0.0, 0.0, 0.0, 0.0, 0.0, 0.0]}, {"minimum_eV": 1.36, "height_A": -1.56, "nearest_neighbours_A": {"O": [1.66], "C": [1.71]}}, {"hop": "a copy of another by symmetry", "top_eV": 1.65, "images_height_A": [-1.56, -1.52, -2.08, -2.17, -2.12, -2.01, -1.93], "images_eV": [1.36, 1.65, 0.54, 0.78, 0.64, 0.27, 0.0], "images_cell_moment_muB": [0.0, 0.0, 0.0, 0.0, 0.0, 0.0, 0.0], "its_dips_relaxed": [{"minimum_eV": 0.0, "height_A": -1.93, "nearest_neighbours_A": {"C": [1.87, 1.87]}}]}, {"minimum_eV": 0.0, "height_A": -1.93, "nearest_neighbours_A": {"C": [1.87, 1.87]}}], "crosses_this_far_from_the_axis_A": 1.1}, "structures": {"about": "Cartesian positions in Å, from r²SCAN+rVV10, of the guest and then of 24 of the sheet's atoms about its way.", "cell": [[14.737, 0.0, 0.0], [-7.368, 12.762, 0.0], [0.0, 0.0, 14.0]], "empty": ["C -1.78 2.49 0.00", "O -0.58 1.81 0.00", "C -1.82 3.89 0.00", "C 1.82 -3.89 0.00", "O 0.58 -1.81 0.00", "C 1.78 -2.49 0.00", "O 1.86 0.40 0.00", "C 3.05 -0.30 0.00", "C 0.63 2.49 0.00", "C 1.84 1.79 0.00", "C 0.63 3.90 0.00", "C 2.99 -1.72 0.00", "C 3.07 2.50 0.00", "C -4.28 -0.37 0.00", "C -3.07 -3.91 0.00", "C -4.30 -1.79 0.00", "C -3.07 -2.50 0.00", "C -3.05 0.30 0.00", "O -1.86 -0.40 0.00", "C -4.25 2.45 0.00", "C -2.99 1.72 0.00", "C -0.63 -3.90 0.00", "C -1.84 -1.79 0.00", "C -0.63 -2.49 0.00"], "landing_from_above": ["S -1.11 -1.92 2.06", "C -1.79 2.49 -0.06", "O -0.58 1.81 -0.07", "C -1.82 3.89 -0.04", "C 1.83 -3.89 0.05", "O 0.58 -1.84 -0.14", "C 1.79 -2.50 -0.02", "O 1.86 0.40 -0.07", "C 3.05 -0.30 -0.05", "C 0.63 2.48 -0.06", "C 1.84 1.78 -0.06", "C 0.63 3.90 -0.05", "C 2.99 -1.73 -0.04", "C 3.07 2.50 -0.05", "C -4.28 -0.36 0.05", "C -3.07 -3.90 0.09", "C -4.30 -1.79 0.06", "C -3.10 -2.49 0.14", "C -3.06 0.30 -0.02", "O -1.89 -0.41 -0.14", "C -4.25 2.45 -0.02", "C -2.99 1.73 -0.04", "C -0.61 -3.93 0.14", "C -1.86 -1.72 0.36", "C -0.56 -2.47 0.36"], "top_of_the_path": ["S -1.07 -0.35 -0.04", "C -1.84 2.57 -0.56", "O -0.61 1.93 -0.75", "C -1.84 3.94 -0.32", "C 1.86 -3.95 0.41", "O 0.63 -1.96 0.75", "C 1.83 -2.56 0.44", "O 1.84 0.38 -0.12", "C 3.03 -0.33 0.04", "C 0.61 2.51 -0.37", "C 1.80 1.77 -0.18", "C 0.62 3.92 -0.25", "C 2.99 -1.75 0.21", "C 3.03 2.48 -0.06", "C -4.29 -0.32 -0.37", "C -3.04 -3.90 0.25", "C -4.21 -1.76 -0.13", "C -2.98 -2.47 0.14", "C -3.21 0.46 -0.78", "O -2.11 -0.14 -1.33", "C -4.30 2.52 -0.28", "C -3.08 1.85 -0.57", "C -0.58 -4.04 0.58", "C -1.67 -1.91 0.31", "C -0.56 -2.66 0.62"]}, "notes_on_the_results": {"doubts": ["Another proposed path gave no reliable top, and could be lower."]}, "run_times": ["r²SCAN+rVV10 relaxations of the perfect sheet's unit in VASP, at eight lattice constants (2 atoms): 292 s on 8 vCPUs (AMD EPYC).", "r²SCAN+rVV10 relaxation in VASP, with any trials of other spin states, 10 runs (70 to 71 atoms): 1,298 to 12,643 s each on 16 vCPUs (AMD EPYC, Intel Xeon).", "a search for resting places and paths, by the learned potential PET-MAD-S 1.6 (71 atoms): 1,143 s on 8 vCPUs (Intel Xeon).", "r²SCAN+rVV10 relaxation of one image across its path, in VASP, 73 runs (71 atoms): 800 to 14,559 s each on 16 vCPUs (AMD EPYC, Intel Xeon).", "r²SCAN+rVV10 search for a saddle in VASP, with the guest's vibrations and any trials of other spin states there, 6 runs (71 atoms): 3,789 to 22,007 s each on 16 vCPUs (AMD EPYC).", "r²SCAN+rVV10 search for a saddle in VASP, which didn't settle, 4 runs (71 atoms): 2,879 to 26,165 s each on 16 vCPUs (AMD EPYC, Intel Xeon).", "r²SCAN+rVV10 search for the lowest crossing of two spin states, in VASP, 2 runs (71 atoms): 17,412 to 18,389 s each on 16 vCPUs (AMD EPYC).", "single points in VASP, with any trials of other spin states, by r²SCAN+rVV10, rev-vdW-DF2, RPBE+D3(0), 3 runs (70 to 71 atoms): 3,358 to 8,424 s each on 16 vCPUs (AMD EPYC).", "single points in VASP, with any trials of other spin states, by r²SCAN+rVV10, HSE06+D3(BJ), 3 runs (70 to 71 atoms): 1,885 to 3,707 s each on 32 vCPUs (AMD EPYC, Intel Xeon).", "single points in VASP, with any trials of other spin states, by r²SCAN+rVV10 (70 atoms): 4,133 s on 16 vCPUs (Intel Xeon).", "the guest's vibrations by finite differences, in r²SCAN+rVV10, in VASP (71 atoms): 1,344 s on 16 vCPUs (AMD EPYC).", "single points in VASP, with any trials of other spin states, by r²SCAN+rVV10, rev-vdW-DF2, RPBE+D3(0) (1 atoms): 603 s on 8 vCPUs (AMD EPYC).", "single points in VASP, with any trials of other spin states, by r²SCAN+rVV10, HSE06+D3(BJ) (1 atoms): 312 s on 8 vCPUs (AMD EPYC).", "single points in VASP, with any trials of other spin states, by r²SCAN+rVV10 (1 atoms): 139 s on 8 vCPUs (AMD EPYC)."]}